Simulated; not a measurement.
{"formula": "CsFePO4·6H2O", "space_group": "P1", "property": "electric field gradients and quadrupole couplings", "method": {"name": "r²SCAN+U (U = 2.5 eV on Fe)", "program": "dft", "known_error": "In our tests on 74 crystals, none a known magnet or with a U, 83 quadrupole couplings lay typically 10% from the measured ones, but small ones can be far off, and in four salts with nearly degenerate d orbitals Fe's Mössbauer splittings were mostly 1.6 to 3 times too large."}, "notes": ["The gradients are for atoms at rest. Vzz is the tensor's principal value of largest size. A coupling is the size of eQVzz/h, for the isotope's tabulated quadrupole moment Q (Stone, IAEA, INDC(NDS)-0833, 2021). A site's number counts its element's sites in the structure's order.", "The gradients are those of the magnetic state, whose order, uneven filling of the orbitals or slight distortion can give a site a gradient or an asymmetry that the structure's symmetry forbids. Where it makes a site's atoms differ, the largest is given. An NQR line leaves out the hyperfine field of that order, which would split it.", "Our tests had no ²H. Where water or a CH₃, NH₃ or NH₄ group turns, a measured coupling is an average, and can be far smaller.", "The remaining notes are on the crystal's structure and ground state.", "In our tests on oxides, the gap in r²SCAN with a U missed measured ones by 0.5 eV on average, and was about as often too wide as too narrow.", "r²SCAN+U can choose the wrong magnetic order, or give one to a crystal that really has none."], "caution": "Some of these results are doubtful; see the notes after them.", "values": {"sites": {"Cs": {"Vzz_1e21_V_per_m2": -2.02, "asymmetry": 0.27, "isotope": "133Cs", "quadrupole_coupling_size_MHz": 0.167, "highest_NQR_line_MHz": 0.036}, "Fe": {"Vzz_1e21_V_per_m2": 20.2, "asymmetry": 0.05}, "H1": {"Vzz_1e21_V_per_m2": 2.81, "asymmetry": 0.15, "isotope": "2H", "quadrupole_coupling_size_MHz": 0.194, "highest_NQR_line_MHz": 0.153}, "H2": {"Vzz_1e21_V_per_m2": 2.8, "asymmetry": 0.15, "isotope": "2H", "quadrupole_coupling_size_MHz": 0.194, "highest_NQR_line_MHz": 0.153}, "H3": {"Vzz_1e21_V_per_m2": 3.05, "asymmetry": 0.13, "isotope": "2H", "quadrupole_coupling_size_MHz": 0.211, "highest_NQR_line_MHz": 0.165}, "H4": {"Vzz_1e21_V_per_m2": 3.08, "asymmetry": 0.13, "isotope": "2H", "quadrupole_coupling_size_MHz": 0.213, "highest_NQR_line_MHz": 0.166}, "H5": {"Vzz_1e21_V_per_m2": 2.84, "asymmetry": 0.14, "isotope": "2H", "quadrupole_coupling_size_MHz": 0.196, "highest_NQR_line_MHz": 0.154}, "H6": {"Vzz_1e21_V_per_m2": 2.88, "asymmetry": 0.14, "isotope": "2H", "quadrupole_coupling_size_MHz": 0.199, "highest_NQR_line_MHz": 0.156}, "H7": {"Vzz_1e21_V_per_m2": 2.88, "asymmetry": 0.14, "isotope": "2H", "quadrupole_coupling_size_MHz": 0.199, "highest_NQR_line_MHz": 0.156}, "H8": {"Vzz_1e21_V_per_m2": 2.74, "asymmetry": 0.15, "isotope": "2H", "quadrupole_coupling_size_MHz": 0.189, "highest_NQR_line_MHz": 0.149}, "H9": {"Vzz_1e21_V_per_m2": 3.09, "asymmetry": 0.12, "isotope": "2H", "quadrupole_coupling_size_MHz": 0.214, "highest_NQR_line_MHz": 0.167}, "H10": {"Vzz_1e21_V_per_m2": 3.05, "asymmetry": 0.13, "isotope": "2H", "quadrupole_coupling_size_MHz": 0.211, "highest_NQR_line_MHz": 0.165}, "H11": {"Vzz_1e21_V_per_m2": 2.83, "asymmetry": 0.15, "isotope": "2H", "quadrupole_coupling_size_MHz": 0.195, "highest_NQR_line_MHz": 0.154}, "H12": {"Vzz_1e21_V_per_m2": 2.85, "asymmetry": 0.15, "isotope": "2H", "quadrupole_coupling_size_MHz": 0.197, "highest_NQR_line_MHz": 0.155}, "P": {"Vzz_1e21_V_per_m2": -0.154, "asymmetry": 0.82}, "O1": {"Vzz_1e21_V_per_m2": -12.6, "asymmetry": 0.72, "Vzz_axis": "at 87° to the line to its nearest atom, an H", "isotope": "17O", "quadrupole_coupling_size_MHz": 7.82, "highest_NQR_line_MHz": 2.17}, "O2": {"Vzz_1e21_V_per_m2": 8.58, "asymmetry": 0.04, "Vzz_axis": "towards a neighbouring P", "isotope": "17O", "quadrupole_coupling_size_MHz": 5.31, "highest_NQR_line_MHz": 1.59}, "O3": {"Vzz_1e21_V_per_m2": 8.31, "asymmetry": 0.06, "Vzz_axis": "towards a neighbouring P", "isotope": "17O", "quadrupole_coupling_size_MHz": 5.14, "highest_NQR_line_MHz": 1.54}, "O4": {"Vzz_1e21_V_per_m2": -12.5, "asymmetry": 0.78, "Vzz_axis": "at 86° to the line to its nearest atom, an H", "isotope": "17O", "quadrupole_coupling_size_MHz": 7.71, "highest_NQR_line_MHz": 2.12}, "O5": {"Vzz_1e21_V_per_m2": -12.2, "asymmetry": 0.8, "Vzz_axis": "at 86° to the line to its nearest atom, an H", "isotope": "17O", "quadrupole_coupling_size_MHz": 7.55, "highest_NQR_line_MHz": 2.06}, "O6": {"Vzz_1e21_V_per_m2": -12.2, "asymmetry": 0.81, "Vzz_axis": "at 87° to the line to its nearest atom, an H", "isotope": "17O", "quadrupole_coupling_size_MHz": 7.57, "highest_NQR_line_MHz": 2.07}, "O7": {"Vzz_1e21_V_per_m2": -12.2, "asymmetry": 0.78, "Vzz_axis": "at 86° to the line to its nearest atom, an H", "isotope": "17O", "quadrupole_coupling_size_MHz": 7.57, "highest_NQR_line_MHz": 2.08}, "O8": {"Vzz_1e21_V_per_m2": 8.55, "asymmetry": 0.04, "Vzz_axis": "towards a neighbouring P", "isotope": "17O", "quadrupole_coupling_size_MHz": 5.29, "highest_NQR_line_MHz": 1.59}, "O9": {"Vzz_1e21_V_per_m2": 8.36, "asymmetry": 0.05, "Vzz_axis": "towards a neighbouring P", "isotope": "17O", "quadrupole_coupling_size_MHz": 5.18, "highest_NQR_line_MHz": 1.55}, "O10": {"Vzz_1e21_V_per_m2": -12.5, "asymmetry": 0.72, "Vzz_axis": "at 87° to the line to its nearest atom, an H", "isotope": "17O", "quadrupole_coupling_size_MHz": 7.74, "highest_NQR_line_MHz": 2.15}}}, "structure": {"cell": {"a": 7.031, "b": 7.032, "c": 7.015, "alpha": 90.45, "beta": 61.25, "gamma": 61.09}, "sites": [["Cs", "1a", 0.0045, 0.0087, -0.0123], ["Fe", "1a", 0.5031, 0.7619, 0.2331], ["H", "1a", 0.0217, 0.5165, 0.874], ["H", "1a", 0.0185, 0.5146, 0.1093], ["H", "1a", 0.3767, 0.1271, 0.5284], ["H", "1a", 0.3734, 0.5143, 0.0864], ["H", "1a", 0.3923, 0.1545, 0.0999], ["H", "1a", 0.4116, 0.4675, 0.4787], ["H", "1a", 0.6022, 0.898, 0.5313], ["H", "1a", 0.605, 0.508, 0.8518], ["H", "1a", 0.6228, 0.9228, 0.8719], ["H", "1a", 0.6428, 0.4681, 0.4743], ["H", "1a", 0.9823, 0.8964, 0.4921], ["H", "1a", 0.9851, 0.1284, 0.4911], ["P", "1a", 0.0027, 0.5051, 0.5008], ["O", "1a", 0.0893, 0.9602, 0.4198], ["O", "1a", 0.174, 0.4253, 0.236], ["O", "1a", 0.1795, 0.4169, 0.5935], ["O", "1a", 0.4623, 0.9604, 0.5015], ["O", "1a", 0.463, 0.592, 0.0169], ["O", "1a", 0.5291, 0.988, 0.039], ["O", "1a", 0.5565, 0.4891, 0.3919], ["O", "1a", 0.8267, 0.7696, 0.5908], ["O", "1a", 0.8302, 0.4086, 0.5814], ["O", "1a", 0.9142, 0.5884, 0.0428]], "relaxed_in": "r²SCAN+U (U = 2.5 eV on Fe)", "starting_structure": "a calculated one from the Alexandria database"}, "ground_state": {"method": "r²SCAN+U", "program": "dft", "energy_above_hull_meV_per_atom": 0, "magnetic_order": "ferromagnetic", "kind_of_order_is_decided_in_this_method": false}, "notes_on_the_results": {"notes": ["By Löwdin's projections, O1's p orbital along the axis of Vzz holds 1.92 electrons, and the two across it 1.60 each on average; O10's p orbital along the axis of Vzz holds 1.92 electrons, and the two across it 1.60 each on average; O4's p orbital along the axis of Vzz holds 1.92 electrons, and the two across it 1.60 each on average. These counts move charge from anions to cations, so they compare only between sites with like neighbours, and to about 0.03 electron. In our tests such counts followed large changes of a gradient, but not always those of about 10%.", "Where the asymmetry is near 1, Vzz's sign and axis say little.", "The remaining notes are on the crystal's structure and ground state.", "The lowest calculated mixture of competing phases rests on the fitted energy of Fe, with which that metal's compounds are usually off by 0.1 eV for each of its atoms, and seldom by over 0.3. Alloys and other metal-rich compounds of Fe are left out in r²SCAN+U, and one of them might lower the mixture.", "The magnetic order is undecided, since the lowest states are too close to rank with confidence. The spins lie 7.0 Å or more apart and hardly couple, so they would be paramagnetic at all but the lowest temperatures.", "The electrons with a U may settle in several states, and this is the lowest that a search found in this cell."]}, "run_times": {"this_property": ["r²SCAN+U single point with electric field gradients (25 atoms, 180 k-points, spin-polarised): 50 s on 16 vCPUs (AMD EPYC).", "r²SCAN+U single point (25 atoms, 180 k-points, spin-polarised): 95 s on 16 vCPUs (Intel Xeon).", "Together these used 39 vCPU-minutes."]}}